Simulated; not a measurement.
{"material": "amorphous SiO₂/largely crystalline HfO₂ with an oxide layer of B, at 10.9×10¹⁴ cations/cm²", "family": "thinner and thicker dipole layers between amorphous silica and largely crystalline hafnia", "design": {"dopant": "B", "codopant": null, "share": 50, "cations": 12}, "added_cations_1e14_per_cm2": {"B": 10.88}, "method": "Learned potentials made this structure. NEP89 quenched the two films, and PET-MAD relaxed them, and then, with every mass set to 25 u, melted the middle of the stack at 5000 K, held it at 3200 K for 4.5 ps, cooled it to 1400 K in 9 ps and then to 100 K, and relaxed it. r²SCAN in our DFT code at 500 eV (PAW, Γ point, dipole correction) then relaxed it for up to 12 steps, towards 0.12 eV/Å. Atoms tagged 0 stayed where the potentials put them, and those tagged 2 moved as one body. The undoped stacks' and crystalline oxides' values were calculated beforehand in our DFT code, with the same PAW files. A threshold shift is the vacuum step of a blank, which is the same stack with a layer of HfO₂, less this stack's. The blank's layer has as many cations as this one. What HSE06 adds to the blank is taken from a blank with eight. No cell was tested for whether bonds still join the silica to the hafnia.", "check_against_measurements": {"summary": "At these doses this method failed its check, on La, Al and Y. With 4 cations their shifts from the blank were 0.165 V off (root mean square), where predicting no shift gives 0.166, and with 12 they were 0.37 V off, against 0.29. From the stack with no layer, which wasn't the check's zero, they were 0.05 and 0.20 V off. At both doses the three came out in the measured order, and differences between them were 0.04 and 0.31 V off, against 0.26 and 0.47 for predicting none. The measured values were interpolated or scaled from other doses. The other elements, and the gap, thickness and energy, are unchecked.", "properties": {}}, "limits": "There is no silicon channel, gate metal or fixed charge, and the layer was put at the interface by hand. The potentials have no explicit long-range electrostatics. PET-MAD's energies favour large dipoles more than r²SCAN's do, so it probably exaggerates differences between layers. The slab's free faces can set its gap. The melt's height is fixed by an assumed volume for each oxide, which the added thickness mostly repeats.", "zero_of_the_shifts": "The blank only adds HfO₂ to HfO₂, which should shift nothing, yet its vacuum step lies 0.41 ± 0.05 V from that of the stack with no layer, for an unknown cause. So the zero of these shifts is unsure by about that much, and those from the blank were mostly more negative than the measured ones. This layer's mean shift is negative from the blank and positive from the stack with no layer, so the calculation doesn't show which way it moves a threshold.", "cells": 127, "threshold_shift_V": {"mean": -0.184, "standard_error": 0.105}, "added_thickness_angstrom": {"mean": 3.281, "standard_error": 0.027}, "slab_gap_r2SCAN_plus_HSE06_opening_eV": {"mean": 4.918, "standard_error": 0.067}, "energy_per_cation_from_crystalline_oxide_eV": {"mean": 0.142, "standard_error": 0.021}, "single_cells_shifts_V": [-0.11, -0.47, 0.18, 2.02, -0.48, -0.82, -0.26, -0.1, -0.66, -0.01, -1.48, -1.06, 0.61, -0.47, 0.17, 1.6, 0.02, -2.78, 0.46, -0.96, -1.27, -0.54, 0.86, 0.28, -0.9, 1.15, -3.18, -0.17, 0.4, 0.22, 1.93, -0.42, -0.68, -2.23, -0.25, 0.43, -0.87, 0.89, -1.27, -0.8, -0.22, -0.45, -0.48, 0.26, -0.7, 0.92, 1.25, 0.55, -0.23, -0.96, 0.45, 1.09, 0.4, 1.38, -0.05, 1.07, -0.16, -1.78, -1.77, 0.1, -0.12, 0.63, -0.12, -0.34, 0.04, -5.0, 0.37, -0.18, 0.41, -0.24, -0.46, 0.27, 0.78, 0.79, 0.17, 0.5, -0.6, -2.17, 0.67, 0.48, -2.46, 1.75, 0.75, -0.88, -0.27, 0.41, 0.3, -0.21, -0.07, -0.48, 0.42, -0.24, -3.13, -1.13, -0.21, -0.52, -0.14, -0.61, 0.6, 0.43, 0.21, -0.63, -1.0, -0.2, 0.27, 1.07, 1.46, -3.68, 1.09, 0.48, 2.42, 1.05, -1.75, 1.95, -1.41, 1.81, -0.45, -3.96, -0.87, 0.37, 0.14, -0.1, 0.73, -0.35, -1.05, -0.14, -0.58], "report": "Means over 127 cells, each ± its standard error. Learned potentials melted, quenched and relaxed them, and r²SCAN relaxed their middles further.\nLeft out: 1 because the gap was under 0.2 eV.\nThreshold shift from the blank: −0.18 ± 0.10 V. Single cells scatter by 1.18 V, with quartiles of −0.62, −0.12 and +0.46 V.\nThat is a dipole of −0.04 ± 0.03 D for each added cation, counted positive where the hafnia's side is positive.\nFrom the stack with no layer, the shift would be +0.22 ± 0.10 V. At this dose that zero came nearer the measurements, on the three elements that were compared. The two zeros give opposite signs here.\nFormal ionic charges on the same atoms, with no electronic screening, would give +0.51 ± 0.33 V from the blank.\nIn 4 of the cells, HSE06 at fixed atoms moves the shift by −0.00 ± 0.01 V. That isn't included.\nNo measured shift was compared for B.\nB: effective coordination number 3.0, with B–O bonds of 1.37 Å. Of its oxygens, 25% also bind Si and 52% Hf. Its depths have a standard deviation of 2.1 Å.\nAgainst the stack with no layer, Si–O–Si bridges change by −0.3 ± 0.2 a cell, and oxygens on just one Si by +0.7 ± 0.4. Against the blank, whose HfO₂ itself opens about two bridges, they change by +2.0 ± 0.2 and −4.1 ± 0.4.\nThickness added to the stack with no layer: +3.28 ± 0.03 Å. The melt was held 3.09 Å taller, by an assumed 28.4 Å³ for each added cation with its oxygen, so this thickness mostly repeats an input.\nGap of the whole slab: 4.92 ± 0.07 eV, against 5.10 in the blank. It is r²SCAN's mean of 3.84 eV, plus the 1.08 eV that HSE06 adds in 4 of the cells.\nIn r²SCAN the highest filled state lies 95% on O, with 32% in the two unmelted outer layers. In r²SCAN the lowest empty state lies 54% on Hf, 42% on O, with 71% in the two unmelted outer layers. A state's shares are as our DFT code divides it among the atoms, and another division would give other shares.\nEnergy to take in a cation from B₂O₃ (space group 152, relaxed in r²SCAN in VASP): +0.14 ± 0.02 eV. It includes what the fast quench leaves in the glass.\nThe blank's layer has as many cations as this one. What HSE06 adds to the blank is taken from a blank with eight. No cell was tested for whether bonds still join the silica to the hafnia.\nr²SCAN's root mean square force on the melted atoms was 0.19 eV/Å before it relaxed them. The largest force left in a cell has a median of 0.10 eV/Å, and is at most 5.96.", "run_times": ["melt and quench of 2 cells with the learned potential PET-MAD, 64 runs (174 atoms): 2,327 to 4,877 s each on 4 vCPUs (AMD EPYC, Intel Xeon).", "r²SCAN relaxation in our DFT code, 128 runs (174 atoms): 106 to 581 s each on 16 vCPUs (AMD EPYC, Intel Xeon).", "HSE06 single point in our DFT code, 4 runs (174 atoms): 406 to 969 s each on 16 vCPUs (AMD EPYC, Intel Xeon)."]}